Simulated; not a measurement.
{"material": "amorphous La₀.₉Be₀.₁O₀.₈₈N₀.₃₈ on GaN", "family": "amorphous insulators on GaN and silicon carbide", "design": {"channel": "GaN", "host": "La", "guest": "Be", "share": 0.1, "nitrogen": 0.3}, "what": "one periodic stack of amorphous La₀.₉Be₀.₁O₀.₈₈N₀.₃₈ and GaN(0001), with two interfaces", "formula": "Be5Ga120La42H18N140O47", "method": "Quenched from the melt with the learned potential PET-MAD, and partly relaxed in r²SCAN with the channel's inner planes held. The barriers use this stack's line-up, HSE06 edges for the channel, and dielectric-dependent PBE0 edges for the vibrating glass. The channel is two mirrored halves, whose backs are capped with hydrogen and face each other across a gap.", "check_against_measurements": {"summary": "Barriers for holes were compared with 18 photoemission values from three groups, mostly of simple oxides on GaN. A change of insulator within one group's values was 0.63 eV off, against 1.03 eV for predicting no change, but among the metal oxides alone it was hardly better than predicting no change. Barriers for electrons failed the same check (1.6 eV off, no better than no change), and oxynitrides, the interface's own dipole and the other properties are unchecked.", "properties": {"barrier for holes": {"bar": "missed, with an error in a change of 0.63 eV, where 0.5 was allowed and predicting no change gives 1.03", "least_change_taken_as_resolved": "0.65 eV"}}, "failed": {"barrier for electrons": "an error in a change of 1.63 eV, against a bar of 0.50 and 1.60 for predicting no change"}}, "known_limit": "Against 12 measured cases on GaN and SiC, ten of this method's conduction edges were within about 0.8 eV, as often high as low. MgO's was about 3 eV too low, and that of an oxide of Al and Ti 1.5 eV too high. So a change in the barrier for electrons between insulators was no better than predicting none.", "caveats": ["By our own rule, a cell is partly crystallised if its cations' strongest Bragg peak is over half a perfect crystal's. Glassy ones have 0.15 to 0.4 of it, and some lie between.", "The hybrid's gaps of these glasses can miss those of real films by about 2 eV either way. Silica's is 9.9 eV against a measured 8.9 (Afanas'ev and Stesmans, 2000), and MgO's barriers on GaN are 2.3 eV for holes and 0.1 for electrons, against a measured 1.2 and 2.8 (Supardan and colleagues, 2019)."], "against_photoemission": "This very pair wasn't compared. In the check's La₂O₃ on GaN, the barrier for holes is 0.97 eV below one group's measured value. Nitrogen moves the valence edge, and this design may miss by another amount.", "quench_ps": 13.8, "partly_crystallised": false, "strongest_bragg_peak_of_the_cations": 0.223, "barriers_ev": {"electrons": 0.462, "holes": -0.453}, "r2scan_gap_at_one_k_point_ev": 0.332, "largest_force_left_ev_angstrom": 0.413, "structure_from_learned_potential": {"lattice_angstrom": [[9.567, 5.524, 0.0], [-9.567, 5.524, 0.0], [0.0, 0.0, 49.988]], "sites_fractional": [["Ga", 0.9954, 0.4905, 0.5628], ["Ga", 0.1517, 0.827, 0.5622], ["Ga", 0.0003, 0.9996, 0.5531], ["Ga", 0.1792, 0.3406, 0.5645], ["Ga", 0.3285, 0.6669, 0.5604], ["Ga", 0.3266, 0.1584, 0.5641], ["Ga", 0.5044, 0.512, 0.5621], ["Ga", 0.661, 0.8312, 0.5497], ["Ga", 0.4984, 0.0001, 0.5617], ["Ga", 0.6661, 0.3463, 0.5633], ["Ga", 0.8423, 0.6813, 0.561], ["Ga", 0.8425, 0.1629, 0.5624], ["N", 0.1591, 0.6631, 0.5496], ["N", 0.3275, 0.9939, 0.55], ["N", 0.1675, 0.169, 0.5495], ["N", 0.3367, 0.5055, 0.5476], ["N", 0.4951, 0.8344, 0.5474], ["N", 0.4938, 0.3336, 0.551], ["N", 0.6727, 0.6687, 0.5468], ["N", 0.8324, 0.9986, 0.5464], ["N", 0.672, 0.1735, 0.5519], ["N", 0.835, 0.5072, 0.5502], ["N", 0.0022, 0.8369, 0.5449], ["N", 0.0057, 0.3299, 0.5497], ["Ga", 0.1649, 0.6659, 0.5097], ["Ga", 0.3315, 0.9992, 0.5099], ["Ga", 0.17, 0.1704, 0.509], ["Ga", 0.3335, 0.5003, 0.5092], ["Ga", 0.4953, 0.8331, 0.5075], ["Ga", 0.499, 0.3331, 0.5103], ["Ga", 0.6672, 0.663, 0.5074], ["Ga", 0.8348, 0.0028, 0.5064], ["Ga", 0.6677, 0.1684, 0.5103], ["Ga", 0.834, 0.5005, 0.5098], ["Ga", 0.0006, 0.8318, 0.5068], ["Ga", 0.0021, 0.3338, 0.51], ["N", 0.0, 0.5, 0.4965], ["N", 0.1667, 0.8333, 0.4965], ["N", 0.0, 0.0, 0.4965], ["N", 0.1667, 0.3333, 0.4965], ["N", 0.3333, 0.6667, 0.4965], ["N", 0.3333, 0.1667, 0.4965], ["N", 0.5, 0.5, 0.4965], ["N", 0.6667, 0.8333, 0.4965], ["N", 0.5, 0.0, 0.4965], ["N", 0.6667, 0.3333, 0.4965], ["N", 0.8333, 0.6667, 0.4965], ["N", 0.8333, 0.1667, 0.4965], ["Ga", 0.0, 0.5, 0.4574], ["Ga", 0.1667, 0.8333, 0.4574], ["Ga", 0.0, 0.0, 0.4574], ["Ga", 0.1667, 0.3333, 0.4574], ["Ga", 0.3333, 0.6667, 0.4574], ["Ga", 0.3333, 0.1667, 0.4574], ["Ga", 0.5, 0.5, 0.4574], ["Ga", 0.6667, 0.8333, 0.4574], ["Ga", 0.5, 0.0, 0.4574], ["Ga", 0.6667, 0.3333, 0.4574], ["Ga", 0.8333, 0.6667, 0.4574], ["Ga", 0.8333, 0.1667, 0.4574], ["N", 0.1667, 0.6667, 0.4446], ["N", 0.3333, 1.0, 0.4446], ["N", 0.1667, 0.1667, 0.4446], ["N", 0.3333, 0.5, 0.4446], ["N", 0.5, 0.8333, 0.4446], ["N", 0.5, 0.3333, 0.4446], ["N", 0.6667, 0.6667, 0.4446], ["N", 0.8333, 1.0, 0.4446], ["N", 0.6667, 0.1667, 0.4446], ["N", 0.8333, 0.5, 0.4446], ["N", 0.0, 0.8333, 0.4446], ["N", 1.0, 0.3333, 0.4446], ["Ga", 0.1667, 0.6667, 0.4054], ["Ga", 0.3333, 1.0, 0.4054], ["Ga", 0.1667, 0.1667, 0.4054], ["Ga", 0.3333, 0.5, 0.4054], ["Ga", 0.5, 0.8333, 0.4054], ["Ga", 0.5, 0.3333, 0.4054], ["Ga", 0.6667, 0.6667, 0.4054], ["Ga", 0.8333, 1.0, 0.4054], ["Ga", 0.6667, 0.1667, 0.4054], ["Ga", 0.8333, 0.5, 0.4054], ["Ga", 0.0, 0.8333, 0.4054], ["Ga", 1.0, 0.3333, 0.4054], ["N", 0.0, 0.5, 0.3926], ["N", 0.1667, 0.8333, 0.3926], ["N", 0.0, 0.0, 0.3926], ["N", 0.1667, 0.3333, 0.3926], ["N", 0.3333, 0.6667, 0.3926], ["N", 0.3333, 0.1667, 0.3926], ["N", 0.5, 0.5, 0.3926], ["N", 0.6667, 0.8333, 0.3926], ["N", 0.5, 0.0, 0.3926], ["N", 0.6667, 0.3333, 0.3926], ["N", 0.8333, 0.6667, 0.3926], ["N", 0.8333, 0.1667, 0.3926], ["Ga", 0.0, 0.5, 0.3535], ["Ga", 0.1667, 0.8333, 0.3535], ["Ga", 0.0, 0.0, 0.3535], ["Ga", 0.1667, 0.3333, 0.3535], ["Ga", 0.3333, 0.6667, 0.3535], ["Ga", 0.3333, 0.1667, 0.3535], ["Ga", 0.5, 0.5, 0.3535], ["Ga", 0.6667, 0.8333, 0.3535], ["Ga", 0.5, 0.0, 0.3535], ["Ga", 0.6667, 0.3333, 0.3535], ["Ga", 0.8333, 0.6667, 0.3535], ["Ga", 0.8333, 0.1667, 0.3535], ["N", 0.1667, 0.6667, 0.3407], ["N", 0.3333, 1.0, 0.3407], ["N", 0.1667, 0.1667, 0.3407], ["N", 0.3333, 0.5, 0.3407], ["N", 0.5, 0.8333, 0.3407], ["N", 0.5, 0.3333, 0.3407], ["N", 0.6667, 0.6667, 0.3407], ["N", 0.8333, 1.0, 0.3407], ["N", 0.6667, 0.1667, 0.3407], ["N", 0.8333, 0.5, 0.3407], ["N", 0.0, 0.8333, 0.3407], ["N", 1.0, 0.3333, 0.3407], ["H", 0.3333, 1.0, 0.3203], ["H", 0.1667, 0.1667, 0.3203], ["H", 0.3333, 0.5, 0.3203], ["H", 0.5, 0.8333, 0.3203], ["H", 0.6667, 0.6667, 0.3203], ["H", 0.6667, 0.1667, 0.3203], ["H", 0.8333, 0.5, 0.3203], ["H", 0.0, 0.8333, 0.3203], ["H", 1.0, 0.3333, 0.3203], ["Ga", 0.0045, 0.5201, 0.9973], ["Ga", 0.1696, 0.8477, 0.0022], ["Ga", 0.9977, 0.9975, 0.0066], ["Ga", 0.1712, 0.3317, 0.0007], ["Ga", 0.3389, 0.6646, 0.9962], ["Ga", 0.3198, 0.1414, 0.0014], ["Ga", 0.4948, 0.4905, 0.0079], ["Ga", 0.6714, 0.816, 0.9993], ["Ga", 0.5051, 0.9933, 0.9998], ["Ga", 0.6746, 0.3326, 0.9931], ["Ga", 0.8118, 0.6647, 0.9994], ["Ga", 0.8462, 0.1742, 0.9972], ["N", 0.1764, 0.6789, 0.0118], ["N", 0.3442, 0.9968, 0.0156], ["N", 0.1659, 0.1627, 0.0142], ["N", 0.3315, 0.4987, 0.0138], ["N", 0.5077, 0.827, 0.0114], ["N", 0.4939, 0.3188, 0.0089], ["N", 0.6552, 0.6529, 0.0182], ["N", 0.831, 0.9987, 0.0121], ["N", 0.673, 0.1672, 0.0103], ["N", 0.8281, 0.5028, 0.0112], ["N", 0.9925, 0.8271, 0.013], ["N", 0.0074, 0.3444, 0.0111], ["Ga", 0.1682, 0.6674, 0.0511], ["Ga", 0.3353, 0.999, 0.0536], ["Ga", 0.1677, 0.1679, 0.0534], ["Ga", 0.3319, 0.5013, 0.0528], ["Ga", 0.5004, 0.8315, 0.0509], ["Ga", 0.5011, 0.3299, 0.0518], ["Ga", 0.6671, 0.667, 0.0551], ["Ga", 0.8306, 0.0003, 0.0521], ["Ga", 0.6678, 0.1673, 0.0503], ["Ga", 0.8323, 0.4999, 0.0505], ["Ga", 0.9987, 0.8304, 0.0529], ["Ga", 0.0002, 0.3353, 0.0509], ["N", 0.0, 0.5, 0.0648], ["N", 0.1667, 0.8333, 0.0648], ["N", 0.0, 0.0, 0.0648], ["N", 0.1667, 0.3333, 0.0648], ["N", 0.3333, 0.6667, 0.0648], ["N", 0.3333, 0.1667, 0.0648], ["N", 0.5, 0.5, 0.0648], ["N", 0.6667, 0.8333, 0.0648], ["N", 0.5, 0.0, 0.0648], ["N", 0.6667, 0.3333, 0.0648], ["N", 0.8333, 0.6667, 0.0648], ["N", 0.8333, 0.1667, 0.0648], ["Ga", 0.0, 0.5, 0.1039], ["Ga", 0.1667, 0.8333, 0.1039], ["Ga", 0.0, 0.0, 0.1039], ["Ga", 0.1667, 0.3333, 0.1039], ["Ga", 0.3333, 0.6667, 0.1039], ["Ga", 0.3333, 0.1667, 0.1039], ["Ga", 0.5, 0.5, 0.1039], ["Ga", 0.6667, 0.8333, 0.1039], ["Ga", 0.5, 0.0, 0.1039], ["Ga", 0.6667, 0.3333, 0.1039], ["Ga", 0.8333, 0.6667, 0.1039], ["Ga", 0.8333, 0.1667, 0.1039], ["N", 0.1667, 0.6667, 0.1167], ["N", 0.3333, 1.0, 0.1167], ["N", 0.1667, 0.1667, 0.1167], ["N", 0.3333, 0.5, 0.1167], ["N", 0.5, 0.8333, 0.1167], ["N", 0.5, 0.3333, 0.1167], ["N", 0.6667, 0.6667, 0.1167], ["N", 0.8333, 1.0, 0.1167], ["N", 0.6667, 0.1667, 0.1167], ["N", 0.8333, 0.5, 0.1167], ["N", 0.0, 0.8333, 0.1167], ["N", 1.0, 0.3333, 0.1167], ["Ga", 0.1667, 0.6667, 0.1559], ["Ga", 0.3333, 1.0, 0.1559], ["Ga", 0.1667, 0.1667, 0.1559], ["Ga", 0.3333, 0.5, 0.1559], ["Ga", 0.5, 0.8333, 0.1559], ["Ga", 0.5, 0.3333, 0.1559], ["Ga", 0.6667, 0.6667, 0.1559], ["Ga", 0.8333, 1.0, 0.1559], ["Ga", 0.6667, 0.1667, 0.1559], ["Ga", 0.8333, 0.5, 0.1559], ["Ga", 0.0, 0.8333, 0.1559], ["Ga", 1.0, 0.3333, 0.1559], ["N", 0.0, 0.5, 0.1687], ["N", 0.1667, 0.8333, 0.1687], ["N", 0.0, 0.0, 0.1687], ["N", 0.1667, 0.3333, 0.1687], ["N", 0.3333, 0.6667, 0.1687], ["N", 0.3333, 0.1667, 0.1687], ["N", 0.5, 0.5, 0.1687], ["N", 0.6667, 0.8333, 0.1687], ["N", 0.5, 0.0, 0.1687], ["N", 0.6667, 0.3333, 0.1687], ["N", 0.8333, 0.6667, 0.1687], ["N", 0.8333, 0.1667, 0.1687], ["Ga", 0.0, 0.5, 0.2078], ["Ga", 0.1667, 0.8333, 0.2078], ["Ga", 0.0, 0.0, 0.2078], ["Ga", 0.1667, 0.3333, 0.2078], ["Ga", 0.3333, 0.6667, 0.2078], ["Ga", 0.3333, 0.1667, 0.2078], ["Ga", 0.5, 0.5, 0.2078], ["Ga", 0.6667, 0.8333, 0.2078], ["Ga", 0.5, 0.0, 0.2078], ["Ga", 0.6667, 0.3333, 0.2078], ["Ga", 0.8333, 0.6667, 0.2078], ["Ga", 0.8333, 0.1667, 0.2078], ["N", 0.1667, 0.6667, 0.2206], ["N", 0.3333, 1.0, 0.2206], ["N", 0.1667, 0.1667, 0.2206], ["N", 0.3333, 0.5, 0.2206], ["N", 0.5, 0.8333, 0.2206], ["N", 0.5, 0.3333, 0.2206], ["N", 0.6667, 0.6667, 0.2206], ["N", 0.8333, 1.0, 0.2206], ["N", 0.6667, 0.1667, 0.2206], ["N", 0.8333, 0.5, 0.2206], ["N", 0.0, 0.8333, 0.2206], ["N", 1.0, 0.3333, 0.2206], ["H", 0.3333, 1.0, 0.241], ["H", 0.1667, 0.1667, 0.241], ["H", 0.3333, 0.5, 0.241], ["H", 0.5, 0.8333, 0.241], ["H", 0.6667, 0.6667, 0.241], ["H", 0.6667, 0.1667, 0.241], ["H", 0.8333, 0.5, 0.241], ["H", 0.0, 0.8333, 0.241], ["H", 1.0, 0.3333, 0.241], ["O", 0.1012, 0.2526, 0.8489], ["La", 0.3513, 0.3751, 0.8738], ["La", 0.6949, 0.1832, 0.6145], ["O", 0.7379, 0.7752, 0.9129], ["La", 0.1453, 0.6036, 0.7939], ["La", 0.0565, 0.7576, 0.6884], ["O", 0.2052, 0.991, 0.9723], ["O", 0.5616, 0.8463, 0.846], ["O", 0.2726, 0.7896, 0.7053], ["O", 0.3646, 0.0327, 0.7361], ["La", 0.3368, 0.6551, 0.6781], ["O", 0.9644, 0.8088, 0.7282], ["O", 0.5218, 0.1307, 0.9045], ["O", 0.881, 0.1812, 0.9609], ["N", 0.7765, 0.392, 0.74], ["N", 0.0089, 0.3089, 0.7898], ["La", 0.6762, 0.1169, 0.9383], ["N", 0.1452, 0.6519, 0.8425], ["La", 0.5268, 0.6342, 0.934], ["O", 0.8339, 0.5739, 0.6706], ["La", 0.2616, 0.8018, 0.9425], ["O", 0.2607, 0.1068, 0.888], ["O", 0.0695, 0.1816, 0.6553], ["La", 0.9771, 0.1354, 0.8902], ["La", 0.828, 0.0615, 0.6714], ["La", 0.8471, 0.6051, 0.7626], ["N", 0.3027, 0.2893, 0.7534], ["La", 0.9926, 0.6137, 0.8876], ["La", 0.3492, 0.7289, 0.8689], ["O", 0.9099, 0.3665, 0.8838], ["N", 0.5123, 0.2974, 0.6899], ["Be", 0.1103, 0.972, 0.8968], ["O", 0.6699, 0.0242, 0.753], ["O", 0.1287, 0.6164, 0.6501], ["La", 0.4397, 0.3581, 0.6201], ["O", 0.9563, 0.4374, 0.5993], ["La", 0.5757, 0.7204, 0.8051], ["O", 0.4696, 0.6149, 0.8858], ["La", 0.7225, 0.7611, 0.8684], ["O", 0.8395, 0.1067, 0.5986], ["La", 0.0845, 0.3838, 0.631], ["N", 0.2399, 0.3739, 0.601], ["O", 0.4949, 0.502, 0.8282], ["La", 0.7665, 0.2544, 0.7807], ["La", 0.4338, 0.8675, 0.7424], ["N", 0.3362, 0.6441, 0.9586], ["La", 0.0678, 0.2677, 0.7456], ["O", 0.3009, 0.1284, 0.6013], ["La", 0.1677, 0.9161, 0.844], ["La", 0.7081, 0.8099, 0.6101], ["O", 0.4801, 0.9733, 0.963], ["La", 0.1192, 0.438, 0.9407], ["O", 0.2055, 0.6391, 0.9076], ["O", 0.5038, 0.2687, 0.8639], ["O", 0.9815, 0.0333, 0.766], ["O", 0.8763, 0.4926, 0.8007], ["Be", 0.733, 0.0921, 0.7246], ["La", 0.6213, 0.0751, 0.8622], ["N", 0.1864, 0.9472, 0.6602], ["O", 0.8455, 0.576, 0.9243], ["La", 0.6497, 0.3823, 0.9062], ["La", 0.0872, 0.0089, 0.6266], ["O", 0.5477, 0.726, 0.7093], ["La", 0.1564, 0.9748, 0.7593], ["O", 0.1046, 0.7614, 0.7749], ["N", 0.6604, 0.6636, 0.7641], ["O", 0.6637, 0.3697, 0.6018], ["O", 0.5028, 0.9843, 0.5985], ["La", 0.6365, 0.6153, 0.6773], ["N", 0.7346, 0.7408, 0.9703], ["La", 0.9174, 0.8067, 0.9398], ["O", 0.0002, 0.9321, 0.8703], ["La", 0.6698, 0.4174, 0.8301], ["O", 0.7534, 0.2333, 0.8295], ["N", 0.5411, 0.2846, 0.7903], ["N", 0.5267, 0.5745, 0.5989], ["O", 0.2337, 0.4493, 0.7103], ["La", 0.2901, 0.8319, 0.6212], ["Be", 0.3637, 0.5442, 0.6011], ["La", 0.2736, 0.2903, 0.6863], ["O", 0.7669, 0.569, 0.8682], ["O", 0.1139, 0.8377, 0.9076], ["Be", 0.4068, 0.1163, 0.8818], ["O", 0.0498, 0.0301, 0.9212], ["La", 0.3468, 0.2965, 0.8004], ["O", 0.3727, 0.9676, 0.8638], ["La", 0.5111, 0.2719, 0.742], ["La", 0.9898, 0.3838, 0.84], ["N", 0.0162, 0.5743, 0.961], ["La", 0.7941, 0.8779, 0.7384], ["La", 0.4284, 0.5507, 0.7436], ["O", 0.8305, 0.2653, 0.6528], ["O", 0.6367, 0.0953, 0.7024], ["N", 0.7057, 0.345, 0.9555], ["La", 0.894, 0.5746, 0.6239], ["O", 0.1809, 0.3179, 0.9081], ["N", 0.9114, 0.7726, 0.597], ["La", 0.2693, 0.1943, 0.9368], ["O", 0.1764, 0.0511, 0.808], ["O", 0.7399, 0.0411, 0.8954], ["Be", 0.8552, 0.4941, 0.9495], ["O", 0.4446, 0.8816, 0.6554], ["La", 0.4119, 0.0336, 0.6843], ["La", 0.9722, 0.0748, 0.8116], ["O", 0.322, 0.6582, 0.5982], ["N", 0.3756, 0.6827, 0.774], ["O", 0.4638, 0.4024, 0.9185], ["N", 0.0581, 0.7908, 0.5991], ["O", 0.8035, 0.8559, 0.8216], ["N", 0.4037, 0.4842, 0.6596], ["La", 0.757, 0.3502, 0.6925], ["N", 0.7736, 0.8283, 0.6517], ["O", 0.214, 0.3201, 0.9654], ["N", 0.8815, 0.1071, 0.7157]]}, "structure_after_r2scan": {"lattice_angstrom": [[9.567, 5.524, 0.0], [-9.567, 5.524, 0.0], [0.0, 0.0, 49.988]], "sites_fractional": [["Ga", 0.9995, 0.493, 0.5621], ["Ga", 0.1497, 0.829, 0.5621], ["Ga", 0.9988, 0.0033, 0.5657], ["Ga", 0.1796, 0.3377, 0.5643], ["Ga", 0.3294, 0.6679, 0.561], ["Ga", 0.3226, 0.1577, 0.5638], ["Ga", 0.5065, 0.5138, 0.5623], ["Ga", 0.6628, 0.8343, 0.5483], ["Ga", 0.4946, 0.9992, 0.5598], ["Ga", 0.6653, 0.3411, 0.5635], ["Ga", 0.8447, 0.6808, 0.5611], ["Ga", 0.8321, 0.1594, 0.5632], ["N", 0.1617, 0.6655, 0.5493], ["N", 0.3253, 0.9953, 0.549], ["N", 0.1686, 0.1705, 0.5488], ["N", 0.3376, 0.5075, 0.5477], ["N", 0.4939, 0.833, 0.5469], ["N", 0.4955, 0.3345, 0.5511], ["N", 0.6739, 0.6699, 0.5469], ["N", 0.8317, 0.0011, 0.5469], ["N", 0.6669, 0.1716, 0.5504], ["N", 0.8346, 0.5038, 0.5501], ["N", 0.001, 0.8403, 0.546], ["N", 0.0016, 0.3272, 0.5501], ["Ga", 0.1653, 0.6669, 0.5099], ["Ga", 0.3301, 0.9995, 0.5099], ["Ga", 0.1671, 0.1674, 0.5105], ["Ga", 0.333, 0.4998, 0.5096], ["Ga", 0.4947, 0.8329, 0.5076], ["Ga", 0.4982, 0.3322, 0.5109], ["Ga", 0.6678, 0.6625, 0.5079], ["Ga", 0.8395, 0.0054, 0.5084], ["Ga", 0.6679, 0.1683, 0.5105], ["Ga", 0.8338, 0.5002, 0.5103], ["Ga", 0.0005, 0.8351, 0.5088], ["Ga", 0.0015, 0.3323, 0.5106], ["N", 0.0, 0.5, 0.4965], ["N", 0.1667, 0.8333, 0.4965], ["N", 0.0, 0.0, 0.4965], ["N", 0.1667, 0.3333, 0.4965], ["N", 0.3333, 0.6667, 0.4965], ["N", 0.3333, 0.1667, 0.4965], ["N", 0.5, 0.5, 0.4965], ["N", 0.6667, 0.8333, 0.4965], ["N", 0.5, 0.0, 0.4965], ["N", 0.6667, 0.3333, 0.4965], ["N", 0.8333, 0.6667, 0.4965], ["N", 0.8333, 0.1667, 0.4965], ["Ga", 0.0, 0.5, 0.4574], ["Ga", 0.1667, 0.8333, 0.4574], ["Ga", 0.0, 0.0, 0.4574], ["Ga", 0.1667, 0.3333, 0.4574], ["Ga", 0.3333, 0.6667, 0.4574], ["Ga", 0.3333, 0.1667, 0.4574], ["Ga", 0.5, 0.5, 0.4574], ["Ga", 0.6667, 0.8333, 0.4574], ["Ga", 0.5, 0.0, 0.4574], ["Ga", 0.6667, 0.3333, 0.4574], ["Ga", 0.8333, 0.6667, 0.4574], ["Ga", 0.8333, 0.1667, 0.4574], ["N", 0.1667, 0.6667, 0.4446], ["N", 0.3333, 1.0, 0.4446], ["N", 0.1667, 0.1667, 0.4446], ["N", 0.3333, 0.5, 0.4446], ["N", 0.5, 0.8333, 0.4446], ["N", 0.5, 0.3333, 0.4446], ["N", 0.6667, 0.6667, 0.4446], ["N", 0.8333, 1.0, 0.4446], ["N", 0.6667, 0.1667, 0.4446], ["N", 0.8333, 0.5, 0.4446], ["N", 0.0, 0.8333, 0.4446], ["N", 1.0, 0.3333, 0.4446], ["Ga", 0.1667, 0.6667, 0.4054], ["Ga", 0.3333, 1.0, 0.4054], ["Ga", 0.1667, 0.1667, 0.4054], ["Ga", 0.3333, 0.5, 0.4054], ["Ga", 0.5, 0.8333, 0.4054], ["Ga", 0.5, 0.3333, 0.4054], ["Ga", 0.6667, 0.6667, 0.4054], ["Ga", 0.8333, 1.0, 0.4054], ["Ga", 0.6667, 0.1667, 0.4054], ["Ga", 0.8333, 0.5, 0.4054], ["Ga", 0.0, 0.8333, 0.4054], ["Ga", 1.0, 0.3333, 0.4054], ["N", 0.0, 0.5, 0.3926], ["N", 0.1667, 0.8333, 0.3926], ["N", 0.0, 0.0, 0.3926], ["N", 0.1667, 0.3333, 0.3926], ["N", 0.3333, 0.6667, 0.3926], ["N", 0.3333, 0.1667, 0.3926], ["N", 0.5, 0.5, 0.3926], ["N", 0.6667, 0.8333, 0.3926], ["N", 0.5, 0.0, 0.3926], ["N", 0.6667, 0.3333, 0.3926], ["N", 0.8333, 0.6667, 0.3926], ["N", 0.8333, 0.1667, 0.3926], ["Ga", 0.0, 0.5, 0.3535], ["Ga", 0.1667, 0.8333, 0.3535], ["Ga", 0.0, 0.0, 0.3535], ["Ga", 0.1667, 0.3333, 0.3535], ["Ga", 0.3333, 0.6667, 0.3535], ["Ga", 0.3333, 0.1667, 0.3535], ["Ga", 0.5, 0.5, 0.3535], ["Ga", 0.6667, 0.8333, 0.3535], ["Ga", 0.5, 0.0, 0.3535], ["Ga", 0.6667, 0.3333, 0.3535], ["Ga", 0.8333, 0.6667, 0.3535], ["Ga", 0.8333, 0.1667, 0.3535], ["N", 0.1667, 0.6667, 0.3407], ["N", 0.3333, 1.0, 0.3407], ["N", 0.1667, 0.1667, 0.3407], ["N", 0.3333, 0.5, 0.3407], ["N", 0.5, 0.8333, 0.3407], ["N", 0.5, 0.3333, 0.3407], ["N", 0.6667, 0.6667, 0.3407], ["N", 0.8333, 1.0, 0.3407], ["N", 0.6667, 0.1667, 0.3407], ["N", 0.8333, 0.5, 0.3407], ["N", 0.0, 0.8333, 0.3407], ["N", 1.0, 0.3333, 0.3407], ["H", 0.3333, 1.0, 0.3203], ["H", 0.1667, 0.1667, 0.3203], ["H", 0.3333, 0.5, 0.3203], ["H", 0.5, 0.8333, 0.3203], ["H", 0.6667, 0.6667, 0.3203], ["H", 0.6667, 0.1667, 0.3203], ["H", 0.8333, 0.5, 0.3203], ["H", 0.0, 0.8333, 0.3203], ["H", 1.0, 0.3333, 0.3203], ["Ga", 0.0028, 0.516, 0.9973], ["Ga", 0.1664, 0.8458, 0.0029], ["Ga", 0.005, 0.9987, 0.0048], ["Ga", 0.1711, 0.3313, 0.0002], ["Ga", 0.3392, 0.6621, 0.9961], ["Ga", 0.3189, 0.1435, 0.0016], ["Ga", 0.497, 0.4925, 0.0065], ["Ga", 0.6731, 0.8154, 0.9994], ["Ga", 0.5046, 0.9928, 0.9987], ["Ga", 0.6767, 0.3309, 0.9921], ["Ga", 0.8116, 0.6623, 0.9998], ["Ga", 0.844, 0.1713, 0.9969], ["N", 0.1758, 0.6778, 0.0117], ["N", 0.3434, 0.9968, 0.0149], ["N", 0.1674, 0.1653, 0.0148], ["N", 0.3318, 0.4972, 0.0137], ["N", 0.5082, 0.8273, 0.0112], ["N", 0.4957, 0.3199, 0.0086], ["N", 0.656, 0.6536, 0.0185], ["N", 0.8352, 0.998, 0.0116], ["N", 0.6719, 0.1654, 0.0102], ["N", 0.8274, 0.5001, 0.0113], ["N", 0.9906, 0.8252, 0.0137], ["N", 0.0063, 0.3418, 0.0111], ["Ga", 0.1683, 0.6673, 0.0509], ["Ga", 0.3357, 0.9993, 0.0531], ["Ga", 0.1673, 0.168, 0.0533], ["Ga", 0.3323, 0.5009, 0.0525], ["Ga", 0.5005, 0.8318, 0.0505], ["Ga", 0.5013, 0.3304, 0.0512], ["Ga", 0.667, 0.6668, 0.0551], ["Ga", 0.8319, 0.0003, 0.0515], ["Ga", 0.6675, 0.167, 0.0499], ["Ga", 0.8318, 0.4995, 0.0504], ["Ga", 0.9979, 0.8307, 0.0529], ["Ga", 0.0001, 0.3349, 0.0506], ["N", 0.0, 0.5, 0.0648], ["N", 0.1667, 0.8333, 0.0648], ["N", 0.0, 0.0, 0.0648], ["N", 0.1667, 0.3333, 0.0648], ["N", 0.3333, 0.6667, 0.0648], ["N", 0.3333, 0.1667, 0.0648], ["N", 0.5, 0.5, 0.0648], ["N", 0.6667, 0.8333, 0.0648], ["N", 0.5, 0.0, 0.0648], ["N", 0.6667, 0.3333, 0.0648], ["N", 0.8333, 0.6667, 0.0648], ["N", 0.8333, 0.1667, 0.0648], ["Ga", 0.0, 0.5, 0.1039], ["Ga", 0.1667, 0.8333, 0.1039], ["Ga", 0.0, 0.0, 0.1039], ["Ga", 0.1667, 0.3333, 0.1039], ["Ga", 0.3333, 0.6667, 0.1039], ["Ga", 0.3333, 0.1667, 0.1039], ["Ga", 0.5, 0.5, 0.1039], ["Ga", 0.6667, 0.8333, 0.1039], ["Ga", 0.5, 0.0, 0.1039], ["Ga", 0.6667, 0.3333, 0.1039], ["Ga", 0.8333, 0.6667, 0.1039], ["Ga", 0.8333, 0.1667, 0.1039], ["N", 0.1667, 0.6667, 0.1167], ["N", 0.3333, 1.0, 0.1167], ["N", 0.1667, 0.1667, 0.1167], ["N", 0.3333, 0.5, 0.1167], ["N", 0.5, 0.8333, 0.1167], ["N", 0.5, 0.3333, 0.1167], ["N", 0.6667, 0.6667, 0.1167], ["N", 0.8333, 1.0, 0.1167], ["N", 0.6667, 0.1667, 0.1167], ["N", 0.8333, 0.5, 0.1167], ["N", 0.0, 0.8333, 0.1167], ["N", 1.0, 0.3333, 0.1167], ["Ga", 0.1667, 0.6667, 0.1559], ["Ga", 0.3333, 1.0, 0.1559], ["Ga", 0.1667, 0.1667, 0.1559], ["Ga", 0.3333, 0.5, 0.1559], ["Ga", 0.5, 0.8333, 0.1559], ["Ga", 0.5, 0.3333, 0.1559], ["Ga", 0.6667, 0.6667, 0.1559], ["Ga", 0.8333, 1.0, 0.1559], ["Ga", 0.6667, 0.1667, 0.1559], ["Ga", 0.8333, 0.5, 0.1559], ["Ga", 0.0, 0.8333, 0.1559], ["Ga", 1.0, 0.3333, 0.1559], ["N", 0.0, 0.5, 0.1687], ["N", 0.1667, 0.8333, 0.1687], ["N", 0.0, 0.0, 0.1687], ["N", 0.1667, 0.3333, 0.1687], ["N", 0.3333, 0.6667, 0.1687], ["N", 0.3333, 0.1667, 0.1687], ["N", 0.5, 0.5, 0.1687], ["N", 0.6667, 0.8333, 0.1687], ["N", 0.5, 0.0, 0.1687], ["N", 0.6667, 0.3333, 0.1687], ["N", 0.8333, 0.6667, 0.1687], ["N", 0.8333, 0.1667, 0.1687], ["Ga", 0.0, 0.5, 0.2078], ["Ga", 0.1667, 0.8333, 0.2078], ["Ga", 0.0, 0.0, 0.2078], ["Ga", 0.1667, 0.3333, 0.2078], ["Ga", 0.3333, 0.6667, 0.2078], ["Ga", 0.3333, 0.1667, 0.2078], ["Ga", 0.5, 0.5, 0.2078], ["Ga", 0.6667, 0.8333, 0.2078], ["Ga", 0.5, 0.0, 0.2078], ["Ga", 0.6667, 0.3333, 0.2078], ["Ga", 0.8333, 0.6667, 0.2078], ["Ga", 0.8333, 0.1667, 0.2078], ["N", 0.1667, 0.6667, 0.2206], ["N", 0.3333, 1.0, 0.2206], ["N", 0.1667, 0.1667, 0.2206], ["N", 0.3333, 0.5, 0.2206], ["N", 0.5, 0.8333, 0.2206], ["N", 0.5, 0.3333, 0.2206], ["N", 0.6667, 0.6667, 0.2206], ["N", 0.8333, 1.0, 0.2206], ["N", 0.6667, 0.1667, 0.2206], ["N", 0.8333, 0.5, 0.2206], ["N", 0.0, 0.8333, 0.2206], ["N", 1.0, 0.3333, 0.2206], ["H", 0.3333, 1.0, 0.241], ["H", 0.1667, 0.1667, 0.241], ["H", 0.3333, 0.5, 0.241], ["H", 0.5, 0.8333, 0.241], ["H", 0.6667, 0.6667, 0.241], ["H", 0.6667, 0.1667, 0.241], ["H", 0.8333, 0.5, 0.241], ["H", 0.0, 0.8333, 0.241], ["H", 1.0, 0.3333, 0.241], ["O", 0.1123, 0.2701, 0.847], ["La", 0.348, 0.3824, 0.874], ["La", 0.6468, 0.1473, 0.6203], ["O", 0.7322, 0.7856, 0.9136], ["La", 0.1498, 0.6075, 0.7934], ["La", 0.064, 0.7552, 0.6896], ["O", 0.185, 0.9927, 0.9739], ["O", 0.5391, 0.8451, 0.8469], ["O", 0.295, 0.8072, 0.7073], ["O", 0.35, 0.0567, 0.7344], ["La", 0.3586, 0.6804, 0.6781], ["O", 0.9651, 0.8215, 0.7295], ["O", 0.5314, 0.1339, 0.9003], ["O", 0.8718, 0.1775, 0.9606], ["N", 0.7873, 0.4258, 0.7405], ["N", 0.0244, 0.3469, 0.7845], ["La", 0.6733, 0.1135, 0.9357], ["N", 0.1472, 0.663, 0.8426], ["La", 0.522, 0.6252, 0.9348], ["O", 0.8414, 0.5847, 0.6703], ["La", 0.2435, 0.7803, 0.9444], ["O", 0.2693, 0.1193, 0.8888], ["O", 0.0741, 0.1909, 0.6553], ["La", 0.9851, 0.1057, 0.8837], ["La", 0.837, 0.0794, 0.6698], ["La", 0.8536, 0.629, 0.7636], ["N", 0.308, 0.3099, 0.7528], ["La", 0.9868, 0.6518, 0.8845], ["La", 0.3368, 0.7473, 0.8724], ["O", 0.8571, 0.3866, 0.8776], ["N", 0.5173, 0.3267, 0.6883], ["Be", 0.1344, 0.9671, 0.8951], ["O", 0.6581, 0.0308, 0.754], ["O", 0.1476, 0.6276, 0.653], ["La", 0.4351, 0.3554, 0.6198], ["O", 0.9878, 0.4601, 0.5987], ["La", 0.5812, 0.7483, 0.8046], ["O", 0.4532, 0.62, 0.8876], ["La", 0.6896, 0.7628, 0.8689], ["O", 0.7974, 0.0996, 0.5992], ["La", 0.0994, 0.3978, 0.6312], ["N", 0.246, 0.3769, 0.6005], ["O", 0.508, 0.5323, 0.8285], ["La", 0.7782, 0.2793, 0.7794], ["La", 0.4081, 0.8889, 0.7489], ["N", 0.3343, 0.6338, 0.9587], ["La", 0.0708, 0.2911, 0.7421], ["O", 0.3069, 0.1308, 0.6013], ["La", 0.1783, 0.9162, 0.833], ["La", 0.7226, 0.8249, 0.6075], ["O", 0.4791, 0.9746, 0.962], ["La", 0.1054, 0.4239, 0.9391], ["O", 0.1749, 0.6173, 0.9077], ["O", 0.501, 0.2818, 0.8621], ["O", 0.9727, 0.0574, 0.7637], ["O", 0.8769, 0.5055, 0.8028], ["Be", 0.7173, 0.1012, 0.7257], ["La", 0.629, 0.0851, 0.8587], ["N", 0.1824, 0.9336, 0.6607], ["O", 0.8507, 0.5823, 0.9239], ["La", 0.6539, 0.3872, 0.9038], ["La", 0.072, 0.9962, 0.6275], ["O", 0.5747, 0.7266, 0.706], ["La", 0.1498, 0.0018, 0.758], ["O", 0.164, 0.8135, 0.7782], ["N", 0.6707, 0.6858, 0.7653], ["O", 0.6617, 0.3535, 0.6017], ["O", 0.478, 0.9727, 0.5958], ["La", 0.6457, 0.6259, 0.6727], ["N", 0.7295, 0.7317, 0.9706], ["La", 0.9118, 0.8093, 0.9395], ["O", 0.0324, 0.9, 0.869], ["La", 0.6667, 0.4421, 0.83], ["O", 0.789, 0.2009, 0.8246], ["N", 0.5402, 0.3062, 0.7906], ["N", 0.5346, 0.5764, 0.599], ["O", 0.2496, 0.4803, 0.7095], ["La", 0.2795, 0.8316, 0.6217], ["Be", 0.373, 0.5499, 0.6019], ["La", 0.2837, 0.3165, 0.6855], ["O", 0.747, 0.5847, 0.8695], ["O", 0.1442, 0.8505, 0.9113], ["Be", 0.4098, 0.1268, 0.8782], ["O", 0.0484, 0.0186, 0.9183], ["La", 0.3456, 0.3216, 0.7997], ["O", 0.3722, 0.9875, 0.8587], ["La", 0.5142, 0.29, 0.7419], ["La", 0.9882, 0.3985, 0.8425], ["N", 0.0129, 0.57, 0.9615], ["La", 0.7891, 0.8926, 0.7362], ["La", 0.4399, 0.5707, 0.7427], ["O", 0.8328, 0.2824, 0.6529], ["O", 0.6199, 0.1239, 0.7072], ["N", 0.7079, 0.3443, 0.9544], ["La", 0.8896, 0.5572, 0.6237], ["O", 0.1593, 0.3027, 0.9061], ["N", 0.9101, 0.7494, 0.5984], ["La", 0.2612, 0.1873, 0.9353], ["O", 0.1693, 0.0789, 0.8049], ["O", 0.76, 0.0569, 0.891], ["Be", 0.8553, 0.4958, 0.9488], ["O", 0.4785, 0.946, 0.6525], ["La", 0.4077, 0.0509, 0.6849], ["La", 0.9624, 0.1083, 0.8085], ["O", 0.3292, 0.6618, 0.5986], ["N", 0.3799, 0.6905, 0.7744], ["O", 0.4562, 0.3991, 0.9177], ["N", 0.0568, 0.7831, 0.6002], ["O", 0.8053, 0.9012, 0.8271], ["N", 0.3922, 0.4978, 0.6571], ["La", 0.7611, 0.3635, 0.6932], ["N", 0.788, 0.8526, 0.6498], ["O", 0.206, 0.313, 0.965], ["N", 0.8679, 0.1263, 0.7149]]}, "definitions": "The barrier for holes is the channel's valence edge less the insulator's, and that for electrons is the insulator's conduction edge less the channel's. By our own rule, the glass's valence edge passes over one filled level for every 20 anions, which in oxides usually puts it 0.2 to 0.7 eV under the highest, and with nitrogen can put it further. Its conduction edge passes over up to as many empty levels that are spread over fewer than ten atoms.", "run_times": ["r²SCAN and HSE06 on the channel's crystal (4 atoms): 11 s on 16 vCPUs (Intel Xeon).", "melt, quench and vibrations of the glass with PET-MAD, 6 runs (95 atoms): 793 to 861 s each on 4 vCPUs (Intel Xeon).", "r²SCAN relaxation of the glass in the DFT code, 6 runs (95 atoms): 405 to 905 s each on 16 vCPUs (Intel Xeon).", "levels of the glass in the DFT code, once with HSE06 and twice with dielectric-dependent PBE0, 6 runs (95 atoms): 478 to 584 s each on 16 vCPUs (Intel Xeon).", "melt and quench of the insulator on the channel with PET-MAD, 10 runs (282 atoms): 1,206 to 2,234 s each on 16 vCPUs (AMD EPYC).", "r²SCAN relaxation of the stack in the DFT code, 10 runs (372 atoms): 878 to 3,690 s each on 16 vCPUs (Intel Xeon)."]}